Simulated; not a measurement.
{"formula": "Cs2HgI4", "space_group": "P2_1/m", "property": "infrared spectrum", "method": {"name": "r²SCAN+rVV10, from the harmonic vibrations at Γ and the Born charges, with the response to a field in r²SCAN", "program": "dft", "known_error": "In our tests of r²SCAN on 200 measured infrared and Raman lines of 41 crystals, half of the frequencies were within 1.6% and nine in ten within 7%, soft ones worst, but no intensity was compared with a measurement."}, "notes": ["By symmetry, the optical modes are 13Ag + 8Bg, seen in Raman spectra alone; and 7Au + 11Bu, seen in infrared spectra alone.", "Only a few kinds of bond are examined in naming a mode's motion, so it may also stretch others.", "The lines are at their harmonic, transverse frequencies. Stability away from Γ wasn't calculated. Intensities are areas, averaged over directions and for a mole of the formula as it's written. A relative one has the largest as 100, and is null where symmetry forbids the line. Brackets give the direction of the field that is absorbed. Only the main shares of the kinetic energy are given.", "The values leave out spin–orbit coupling.", "The remaining notes are on the crystal's structure and ground state.", "A measured crystal that otherwise matches it is reported with a distortion to a lower symmetry, which the calculated one lacks.", "The gap of a halide in r²SCAN+rVV10 is typically 25 to 35% too narrow, by our tests.", "With spin–orbit coupling a gap in r²SCAN+rVV10 is usually too narrow, so it needn't be nearer the real one than the gap without."], "caution": "Some of these results are doubtful; see the notes after them.", "values": {"infrared_active_lines": 18, "strongest_line_cm-1": 119, "its_intensity_km_per_mol": 52.8, "total_intensity_km_per_mol": 287, "highest_polar_longitudinal_frequency_cm-1": 143, "lines": [{"frequency_cm-1": 14, "symmetry": "Au (∥ b)", "relative_intensity": 25, "raman_active": false, "kinetic_energy": "I 68%, Cs 29%"}, {"frequency_cm-1": 16, "symmetry": "Bg", "relative_intensity": null, "raman_active": true, "kinetic_energy": "I 64%, Cs 25%"}, {"frequency_cm-1": 16, "symmetry": "Ag", "relative_intensity": null, "raman_active": true, "kinetic_energy": "I 41%, Hg 32%, Cs 27%"}, {"frequency_cm-1": 22, "symmetry": "Bg", "relative_intensity": null, "raman_active": true, "kinetic_energy": "I 54%, Hg 35%", "motion": "shifts HgI₄ groups"}, {"frequency_cm-1": 25, "symmetry": "Au (∥ b)", "relative_intensity": 3, "raman_active": false, "kinetic_energy": "I 81%, Cs 16%"}, {"frequency_cm-1": 25, "symmetry": "Ag", "relative_intensity": null, "raman_active": true, "kinetic_energy": "I 51%, Hg 33%, Cs 16%", "motion": "shifts HgI₄ groups"}, {"frequency_cm-1": 27, "symmetry": "Bg", "relative_intensity": null, "raman_active": true, "kinetic_energy": "I 67%, Cs 32%"}, {"frequency_cm-1": 31, "symmetry": "Bu (⊥ b)", "relative_intensity": 8, "raman_active": false, "kinetic_energy": "Cs 45%, I 37%, Hg 17%"}, {"frequency_cm-1": 33, "symmetry": "Ag", "relative_intensity": null, "raman_active": true, "kinetic_energy": "I 46%, Cs 29%, Hg 25%"}, {"frequency_cm-1": 34, "symmetry": "Au (∥ b)", "relative_intensity": 0, "raman_active": false, "kinetic_energy": "Cs 90%"}, {"frequency_cm-1": 34, "symmetry": "Bg", "relative_intensity": null, "raman_active": true, "kinetic_energy": "I 72%"}, {"frequency_cm-1": 35, "symmetry": "Au (∥ b)", "relative_intensity": 7, "raman_active": false, "kinetic_energy": "I 57%, Hg 38%", "motion": "bends HgI₄ groups"}, {"frequency_cm-1": 39, "symmetry": "Ag", "relative_intensity": null, "raman_active": true, "kinetic_energy": "Cs 47%, I 42%"}, {"frequency_cm-1": 40, "symmetry": "Bu (⊥ b)", "relative_intensity": 3, "raman_active": false, "kinetic_energy": "I 56%, Cs 25%, Hg 19%"}, {"frequency_cm-1": 40, "symmetry": "Ag", "relative_intensity": null, "raman_active": true, "kinetic_energy": "I 58%, Cs 39%"}, {"frequency_cm-1": 41, "symmetry": "Bg", "relative_intensity": null, "raman_active": true, "kinetic_energy": "Cs 86%"}, {"frequency_cm-1": 43, "symmetry": "Bu (⊥ b)", "relative_intensity": 5, "raman_active": false, "kinetic_energy": "Cs 54%, Hg 31%"}, {"frequency_cm-1": 45, "symmetry": "Au (∥ b)", "relative_intensity": 3, "raman_active": false, "kinetic_energy": "I 96%", "motion": "bends HgI₄ groups"}, {"frequency_cm-1": 46, "symmetry": "Bg", "relative_intensity": null, "raman_active": true, "kinetic_energy": "I 95%"}, {"frequency_cm-1": 48, "symmetry": "Bu (⊥ b)", "relative_intensity": 1, "raman_active": false, "kinetic_energy": "I 74%, Hg 15%", "motion": "turns HgI₄ groups"}, {"frequency_cm-1": 54, "symmetry": "Ag", "relative_intensity": null, "raman_active": true, "kinetic_energy": "Cs 65%, I 20%"}, {"frequency_cm-1": 56, "symmetry": "Au (∥ b)", "relative_intensity": 42, "raman_active": false, "kinetic_energy": "I 71%, Cs 29%"}, {"frequency_cm-1": 57, "symmetry": "Ag", "relative_intensity": null, "raman_active": true, "kinetic_energy": "Cs 51%, I 43%"}, {"frequency_cm-1": 58, "symmetry": "Bg", "relative_intensity": null, "raman_active": true, "kinetic_energy": "I 71%, Cs 29%"}, {"frequency_cm-1": 62, "symmetry": "Bu (⊥ b)", "relative_intensity": 90, "raman_active": false, "kinetic_energy": "Cs 57%, I 42%"}, {"frequency_cm-1": 63, "symmetry": "Bu (⊥ b)", "relative_intensity": 35, "raman_active": false, "kinetic_energy": "Cs 73%, I 24%"}, {"frequency_cm-1": 63, "symmetry": "Ag", "relative_intensity": null, "raman_active": true, "kinetic_energy": "I 76%, Cs 22%"}, {"frequency_cm-1": 66, "symmetry": "Ag", "relative_intensity": null, "raman_active": true, "kinetic_energy": "Cs 51%, I 45%"}, {"frequency_cm-1": 66, "symmetry": "Bu (⊥ b)", "relative_intensity": 8, "raman_active": false, "kinetic_energy": "I 79%, Cs 17%", "motion": "bends HgI₄ groups"}, {"frequency_cm-1": 75, "symmetry": "Ag", "relative_intensity": null, "raman_active": true, "kinetic_energy": "Cs 52%, I 45%"}, {"frequency_cm-1": 76, "symmetry": "Bu (⊥ b)", "relative_intensity": 44, "raman_active": false, "kinetic_energy": "Cs 63%, I 36%"}, {"frequency_cm-1": 112, "symmetry": "Ag", "relative_intensity": null, "raman_active": true, "kinetic_energy": "I 81%, Hg 19%", "motion": "stretches Hg–I"}, {"frequency_cm-1": 115, "symmetry": "Bu (⊥ b)", "relative_intensity": 52, "raman_active": false, "kinetic_energy": "I 83%, Hg 16%", "motion": "stretches Hg–I"}, {"frequency_cm-1": 119, "symmetry": "Au (∥ b)", "relative_intensity": 100, "raman_active": false, "kinetic_energy": "I 65%, Hg 35%", "motion": "stretches Hg–I antisymmetrically"}, {"frequency_cm-1": 119, "symmetry": "Bg", "relative_intensity": null, "raman_active": true, "kinetic_energy": "I 65%, Hg 35%", "motion": "stretches Hg–I antisymmetrically"}, {"frequency_cm-1": 128, "symmetry": "Bu (⊥ b)", "relative_intensity": 49, "raman_active": false, "kinetic_energy": "I 82%, Hg 18%", "motion": "stretches Hg–I"}, {"frequency_cm-1": 129, "symmetry": "Ag", "relative_intensity": null, "raman_active": true, "kinetic_energy": "I 86%", "motion": "stretches Hg–I"}, {"frequency_cm-1": 133, "symmetry": "Ag", "relative_intensity": null, "raman_active": true, "kinetic_energy": "I 66%, Hg 33%", "motion": "stretches Hg–I antisymmetrically"}, {"frequency_cm-1": 135, "symmetry": "Bu (⊥ b)", "relative_intensity": 67, "raman_active": false, "kinetic_energy": "I 67%, Hg 32%", "motion": "stretches Hg–I antisymmetrically"}]}, "structure": {"cell": {"a": 7.735, "b": 8.29, "c": 11.008, "beta": 110.67}, "sites": [["Cs", "2e", 0.1935, 0.25, 0.0357], ["Cs", "2e", 0.2991, 0.25, 0.5915], ["Hg", "2e", 0.8126, 0.25, 0.222], ["I", "2e", 0.5779, 0.25, 0.3635], ["I", "2e", 0.6376, 0.25, 0.9469], ["I", "4f", 0.0514, 0.5169, 0.2863]], "relaxed_in": "r²SCAN+rVV10", "starting_structure": "a calculated one from the Materials Project"}, "ground_state": {"method": "r²SCAN+rVV10", "program": "dft", "energy_above_hull_meV_per_atom": 0, "magnetic_order": "none"}, "notes_on_the_results": {"notes": ["The second strongest line, at 62 cm⁻¹, is 90% as strong as the strongest, so a small error could make them change places.", "The Born charges, as means over directions and each element's atoms, are 1.31 for Cs, 2.11 for Hg and −1.18 for I. A line's dipole needn't follow from the mean Born charges, since their principal values run from −1.87 to −0.82 for I.", "The polar mode at 14 cm⁻¹ is so soft that a small error in the forces would move it far.", "The lowest vibration at Γ, at 14 cm⁻¹, is too near zero to tell whether the crystal would distort."]}, "run_times": {"this_property": ["r²SCAN+rVV10 finite-difference Γ-point phonons with their ground state (14 atoms, 24 k-points): 5.2 min on 16 vCPUs (Intel Xeon).", "r²SCAN DFPT permittivity and Born charges with their ground state (14 atoms, 24 k-points, further k-points of its own for the field's response): 2.2 min on 16 vCPUs (Intel Xeon).", "Together these used 2.0 vCPU-hours."]}}